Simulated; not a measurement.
{"formula": "KTe2I8", "space_group": "C2/m", "property": "relaxed structure and formation energy", "method": {"name": "r²SCAN+rVV10", "program": "dft"}, "notes": ["The values with spin–orbit coupling rest on a further run, with no atom moved. All the others leave it out.", "The hull is built from a list of measured and predicted phases of these elements, in the same method. Most of those were relaxed by a learned potential and then loosely by DFT, which in a few left the potential's cell as it was.", "The states at the Fermi level are averaged over about 0.1 eV.", "A label such as I1 counts that element's sites, in the structure's order.", "The formation energy is relative to bcc K, trigonal Te and solid I₂.", "Our list of phases has no other structure of this formula, so none was compared."], "caution": "Some of these results are doubtful; see the notes after them.", "values": {"formation_energy_eV_per_atom": -0.388, "energy_above_hull_meV_per_atom": 37, "cohesive_energy_eV_per_atom": 1.98, "band_gap_eV": 0.0, "states_at_fermi_level_per_eV_per_atom": 0.09, "unenhanced_sommerfeld_coefficient_mJ_per_K2_per_mol_of_atoms": 0.22, "density_g_per_cm3": 4.68, "volume_Å3_per_atom": 42.23, "magnetic_order": "none", "formation_energy_with_spin_orbit_eV_per_atom": -0.381, "band_gap_with_spin_orbit_eV": 0.0, "states_at_fermi_level_with_spin_orbit_per_eV_per_atom": 0.1, "dimensions_of_bonding": 3, "is_polar": false, "nearest_neighbours_Å": {"Te–I": 2.8, "K–I": 3.86}, "neighbours": {"K": "12 I at 3.86 to 4.36 Å [KI₁₂ cuboctahedron]", "Te": "6 I at 2.80 to 3.11 Å [TeI₆ octahedron, uneven bonds, angles 85 to 99°]", "I1": "2 Te at 3.07 Å (174° apart) and 1 K at 3.86 Å", "I2": "1 Te at 2.80 Å and 1 K at 4.06 Å", "I3": "1 Te at 2.84 Å and 2 K at 3.90 Å", "I4": "2 Te at 3.09 and 3.11 Å (95° apart) and 2 K at 4.36 Å"}, "lowest_mixture_of_other_formulas": [{"formula": "TeI4", "space_group": "Pnma", "share_of_atoms": 0.53, "formation_energy_eV_per_atom": -0.13, "structure_is_from": "the Materials Project"}, {"formula": "K2TeI6", "space_group": "P2_1/c", "share_of_atoms": 0.409, "formation_energy_eV_per_atom": -0.857, "structure_is_from": "the Materials Project"}, {"formula": "TeI", "space_group": "C2/m", "share_of_atoms": 0.061, "formation_energy_eV_per_atom": -0.09, "structure_is_from": "the Materials Project"}], "energy_above_that_mixture_meV_per_atom": 37}, "structure": {"cell": {"a": 16.796, "b": 6.126, "c": 9.354, "beta": 105.15}, "sites": [["K", "2a", 0, 0, 0], ["Te", "4i", 0.3812, 0, 0.3138], ["I", "4i", 0.1098, 0, 0.6859], ["I", "4i", 0.2159, 0, 0.3214], ["I", "4i", 0.3568, 0, 0.0017], ["I", "4i", 0.431, 0, 0.658]], "relaxed_in": "r²SCAN+rVV10", "before_relaxation": {"source": "a calculated one from the Alexandria database", "space_group": "C2/m", "cell": {"a": 18.53, "b": 6.182, "c": 9.614, "beta": 100.46}, "sites": [["K", "2a", 0, 0, 0], ["Te", "4i", 0.3963, 0, 0.3205], ["I", "4i", 0.0943, 0, 0.6824], ["I", "4i", 0.2457, 0, 0.3194], ["I", "4i", 0.3843, 0, 0.0149], ["I", "4i", 0.4281, 0, 0.6482]]}}, "notes_on_the_results": {"notes": ["DFT reaches this structure both by itself and after a learned potential has taken the relaxation's first steps. No distortion of lower symmetry was looked for, except any that an order of spins or orbitals brings, so the crystal may be unstable against one.", "The crystal's relaxation moved far from the starting structure.", "Through its 6 I, Te shares an edge with 1 Te, and corners with 2 Te (Te–I–Te 174°). That count leaves out K.", "The crystal's strongest bonds, judged by their lengths, formed layers before its relaxation, and now form a three-dimensional network. A bond that joins them, K–I, has shortened from 5.01 to 4.06 Å.", "No moments survive from a start with parallel spins. The first, coarse run had moments, which died in the relaxation.", "In our runs, under 1% of the halogen-rich crystals that began from a measured structure were metals without moments. So the real crystal may distort, split its valences or take moments, and have a gap, though HSE06 seldom opened one in such a metal's own structure."], "on_the_method": {"known_error": "On compounds with a large volume per atom in our tests, it missed measured formation enthalpies by 0.06 eV per atom and volumes by 1.7% on average. Its competing phases and elements may have used any of our builds. Put on one zero, their energies agreed within 0.13 meV per atom in nine of ten, but about one magnetic run in fifty ended in another state."}}, "run_times": {"relaxation_and_ground_state": ["The learned potential PET-MAD, first guess at the structure, which DFT may not use (11 atoms): 14 s on 4 vCPUs (Intel Xeon).", "r²SCAN+rVV10 single point, 3 runs (11 atoms): from 9 s (36 k-points, light settings) to 55 s (24 k-points, spin-polarised) on 4 vCPUs (AMD EPYC), summing to 77 s.", "r²SCAN+rVV10 single point (11 atoms, 36 k-points, spin-polarised, light settings): 7 s on 16 vCPUs (AMD EPYC).", "r²SCAN+rVV10 relaxation, 5 runs (11 atoms): from 10 s (36 k-points, 7 steps) to 61 s (100 k-points, spin-polarised, 9 steps) on 16 vCPUs, summing to 2.8 min.", "r²SCAN+rVV10 single point with band energies (11 atoms, 120 k-points, bands at 146 k-points): 30 s on 16 vCPUs (AMD EPYC).", "r²SCAN+rVV10 single point with density of states (11 atoms, 36 k-points, 288-point k-mesh for the density of states): 15 s on 16 vCPUs (AMD EPYC).", "r²SCAN+rVV10+SOC single point with density of states (11 atoms, 36 k-points, 288-point k-mesh for the density of states): 52 s on 16 vCPUs (AMD EPYC).", "Together these used 78 vCPU-minutes."]}}